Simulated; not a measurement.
{"formula": "Pd2InBi", "space_group": "P4/mmm", "property": "relaxed structure and formation energy", "method": {"name": "r²SCAN", "program": "dft", "known_error": "On compounds other than oxides and halides in our tests, it missed measured formation enthalpies by 0.06 eV per atom and volumes by 1.6% on average. Its competing phases and elements may have used any of our builds. Put on one zero, their energies agreed within 0.13 meV per atom in nine of ten, but about one magnetic run in fifty ended in another state."}, "notes": ["A learned potential took the relaxation's first steps, and DFT finished it. No distortion of lower symmetry was looked for, except any that an order of spins or orbitals brings, so the crystal may be unstable against one.", "The values with spin–orbit coupling rest on a further run, with no atom moved. All the others leave it out. In our tests on four compounds of Pb, formation energies lay 0.12 eV per atom below measured enthalpies on average without the coupling, and 0.03 below with it.", "The hull is built from a list of measured and predicted phases of these elements, in the same method. Most of those were relaxed by a learned potential and then loosely by DFT, which in a few left the potential's cell as it was.", "In our tests the cohesive energies of 22 transition metals missed by 0.4 eV per atom on average, and a compound carries its elements' errors in proportion.", "Without spin–orbit coupling, which lowers free atoms of Tl, Pb, Bi and Po, the cohesive energy is too high.", "The states at the Fermi level are averaged over about 0.1 eV.", "The formation energy is relative to fcc Pd (ferromagnetic in r²SCAN, unlike the real metal; the moments lower that metal by about 10 meV per Pd atom), tetragonal In and rhombohedral Bi.", "Our list of phases has no other structure of this formula, so none was compared."], "structure": {"cell": {"a": 3.347, "c": 6.972}, "sites": [["Pd", "2g", 0, 0, 0.2137], ["In", "1c", 0.5, 0.5, 0], ["Bi", "1d", 0.5, 0.5, 0.5]], "relaxed_in": "r²SCAN", "before_relaxation": {"source": "a calculated one from the Alexandria database", "space_group": "P4/mmm", "cell": {"a": 3.363, "c": 7.065}, "sites": [["Pd", "2g", 0, 0, 0.2168], ["In", "1c", 0.5, 0.5, 0], ["Bi", "1d", 0.5, 0.5, 0.5]]}}, "values": {"formation_energy_eV_per_atom": -0.356, "energy_above_hull_meV_per_atom": 91, "cohesive_energy_eV_per_atom": 3.58, "band_gap_eV": 0.0, "states_at_fermi_level_per_eV_per_atom": 0.39, "unenhanced_sommerfeld_coefficient_mJ_per_K2_per_mol_of_atoms": 0.92, "density_g_per_cm3": 11.41, "volume_Å3_per_atom": 19.52, "magnetic_order": "none", "formation_energy_with_spin_orbit_eV_per_atom": -0.322, "band_gap_with_spin_orbit_eV": 0.0, "states_at_fermi_level_with_spin_orbit_per_eV_per_atom": 0.4, "dimensions_of_bonding": 3, "is_polar": false, "nearest_neighbours_Å": {"Pd–In": 2.8, "Pd–Bi": 3.1}, "neighbours": {"Pd": "4 In at 2.80 Å, 5 Pd (1 at 2.98 and 4 at 3.35 Å) and 4 Bi at 3.10 Å", "In": "8 Pd at 2.80 Å, 4 In at 3.35 Å and 2 Bi at 3.49 Å", "Bi": "8 Pd at 3.10 Å, 4 Bi at 3.35 Å and 2 In at 3.49 Å"}, "lowest_mixture_of_other_formulas": [{"formula": "Pd13In9", "space_group": "P-3m1", "share_of_atoms": 0.611, "formation_energy_eV_per_atom": -0.588, "structure_is_by_analogy": true}, {"formula": "PdBi2", "space_group": "Fm-3m", "share_of_atoms": 0.333, "formation_energy_eV_per_atom": -0.214, "structure_is_from": "Alexandria"}, {"formula": "PdBi", "space_group": "P6_3/mmc", "share_of_atoms": 0.056, "formation_energy_eV_per_atom": -0.298, "structure_is_from": "the Materials Project"}], "energy_above_that_mixture_meV_per_atom": 91}, "notes_on_the_results": {"notes": ["The PdBi₂ in the mixture lies 18 meV per atom below a measured form, which is in space group C2/m (COD 9012855).", "No lower state came from starting with parallel spins."]}, "run_times": {"relaxation_and_ground_state": ["The learned potential PET-MAD, first guess at the structure, which DFT may not use (4 atoms): 15 s on 4 vCPUs (AMD EPYC).", "r²SCAN single point, 4 runs (4 atoms): from 9 s (128 k-points, spin-polarised) to 15 s (432 k-points, spin-polarised, light settings) on 4 vCPUs (Intel Xeon), summing to 46 s.", "r²SCAN relaxation (4 atoms, 486 k-points, 5 steps): 16 s on 4 vCPUs (Intel Xeon).", "r²SCAN relaxation (4 atoms, 2,700 k-points, 5 steps): 15 s on 16 vCPUs (Intel Xeon).", "r²SCAN single point with band energies (4 atoms, 576 k-points, bands at 270 k-points): 19 s on 4 vCPUs (Intel Xeon).", "r²SCAN single point with density of states (4 atoms, 1,728 k-points): 21 s on 4 vCPUs (Intel Xeon).", "r²SCAN+SOC single point with density of states (4 atoms, 1,728 k-points): 23 s on 16 vCPUs (Intel Xeon).", "Together these used 18 vCPU-minutes."]}}